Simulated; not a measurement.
{"formula": "Sr3Cr2O8", "space_group": "P-1", "property": "refractive index and optical absorption", "method": {"name": "r²SCAN+U by independent particles, moved to HSE06's gap, without excitons, local fields, phonons or spin–orbit coupling", "program": "dft", "known_error": "We have no test on magnets, and in our tests on 54 other crystals with direct gaps over 1.2 eV, it missed the refractive index measured below the gap by 3% on average."}, "notes": ["HSE06 can hold up moments and open a false gap in a compound that is really a metal, as many with one d electron or a mixed valence are.", "The onsets share the error of HSE06's gap. In our tests on 44 magnetic insulators of 3d metals, HSE06 missed the measured gap, mostly an edge of absorption, by 0.7 eV on average, and was usually too wide.", "Coordinates of k are in the reciprocal axes of the conventional cell.", "The remaining notes are on the crystal's structure and ground state.", "r²SCAN+U can choose the wrong magnetic order, or give one to a crystal that really has none."], "caution": "Some of these results are doubtful; see the notes after them.", "structure": {"cell": {"a": 5.575, "b": 7.423, "c": 9.314, "alpha": 69.55, "beta": 89.89, "gamma": 89.78}, "sites": [["Sr", "2i", 0.2051, 0.2482, 0.2522], ["Sr", "2i", 0.2474, 0.6605, 0.4447], ["Sr", "2i", 0.25, 0.8483, 0.0409], ["Cr", "2i", 0.2603, 0.0633, 0.6541], ["Cr", "2i", 0.2608, 0.4405, 0.8421], ["O", "2i", 0.0117, 0.0492, 0.7657], ["O", "2i", 0.0372, 0.4741, 0.7105], ["O", "2i", 0.2177, 0.6144, 0.9158], ["O", "2i", 0.2235, 0.8973, 0.5719], ["O", "2i", 0.2452, 0.2188, 0.9815], ["O", "2i", 0.2873, 0.286, 0.5177], ["O", "2i", 0.4666, 0.5498, 0.2415], ["O", "2i", 0.4925, 0.97, 0.2334]], "relaxed_in": "r²SCAN+U (U = 1 eV on Cr)", "starting_structure": "a calculated one from the Alexandria database"}, "values": {"refractive_index_at_long_wavelengths": 2.02, "electronic_permittivity": 4.07, "refractive_index_at_589_nm": 2.2, "refractive_index_at_589_nm_by_polarisation": {"at 44° from c": 2.15, "at 29° from a": 2.2, "at 19° from b": 2.24}, "birefringence_at_long_wavelengths": 0.045, "birefringence_at_589_nm": 0.09, "abbe_number": null, "onset_of_direct_absorption_at_1_per_μm_eV": 2.3, "onset_above_band_gap_eV": 0.14, "onset_of_direct_absorption_at_10_per_μm_eV": 2.48, "direct_absorption_at_589_nm_per_μm": 0, "efficiency_of_an_ideal_solar_cell_0.5_μm_thick_by_direct_absorption_percent": 10.5}, "ground_state": {"method": "r²SCAN+U", "program": "dft", "energy_above_hull_meV_per_atom": 0, "magnetic_order": "ferromagnetic", "kind_of_order_is_decided_in_this_method": false}, "notes_on_the_results": {"notes": ["Every transition is moved up by 1.76 eV, which makes the least direct gap 2.30 eV, as in HSE06. The band gap in HSE06 is 2.16 eV, and without phonons nothing is absorbed between the two.", "The transition across r²SCAN+U's least direct gap, at a point near k = (−0.32, 0.47, 0.51), is forbidden or nearly so: its Kane energy 2|p|²/m is under 0.01 eV. No transition at that point up to 3.0 eV higher has a mean Kane energy of 1 eV.", "The polarisations' onsets lie close together: their spread, from where one reaches 1 per μm to where all do, is 0.04 eV.", "Up to 9 eV, the mean ε₂, smoothed by 0.1 eV, has 5 peaks, of which the lowest in energy and the most prominent are 3.1 at 2.6 eV, 2.1 at 5.1 eV, 2.3 at 6.0 eV and 5.3 at 7.1 eV.", "The mean index rises by 0.3630 from 656 to 486 nm, for an Abbe number of 3.3, which doesn't count, since the crystal absorbs at or near those wavelengths.", "Sunlight (AM1.5G) offers 11.3 mA/cm² above the band gap of 2.16 eV, of which a film 500 nm thick on a mirror, with no reflection at its front, absorbs 6.2 by direct transitions. With only the radiative loss of a perfect absorber with that gap, a film's efficiency would be 10.5%. That is as uncertain as the absorption near the edge.", "The shift exceeds the gap that it corrects, so the strength of the absorption near the edge is uncertain. Where that absorption is strong, the index is uncertain too, even at long wavelengths. In a magnet one shift for all transitions is crude, and those within an ion's own shell, which colour many such crystals, are missing.", "The remaining notes are on the crystal's structure and ground state.", "The magnetic order is undecided, since the lowest states are too close to rank with confidence.", "The gap depends on the order: in r²SCAN+U and on the same k-points, another state, with opposed spins and no net moment, has a gap that is 0.19 eV wider.", "In our tests on oxides of tetravalent or pentavalent Cr, so narrow a gap in r²SCAN with a U was typically a quarter of HSE06's. So it may be several times too narrow, though the only one that we could set against measurement was too wide."]}, "run_times": {"this_property": ["HSE06 single point with band energies (26 atoms, 24 k-points, bands at 5 k-points, spin-polarised): 96 s on 16 vCPUs (AMD EPYC).", "r²SCAN+U single point with independent-particle optics (26 atoms, 128 k-points, 236 bands, k·p interpolation between the k-points, spin-polarised): 2.5 min on 16 vCPUs (AMD EPYC).", "r²SCAN+U single point with independent-particle optics (26 atoms, 128 k-points, 1 k-point for the optics, 84 empty bands, spin-polarised): 1.9 min on 16 vCPUs (AMD EPYC).", "Together these used 95 vCPU-minutes."]}}